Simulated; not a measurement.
{"formula": "NaFeIO6", "space_group": "P312", "property": "orbital make-up of the electronic states", "method": {"name": "r²SCAN, with Löwdin's projections of the states", "program": "our DFT code", "known_error": "In our tests on 61 crystals, our DFT code and VASP agreed within 0.05 eV on a centre and 1 point on a share nine times in ten, but another choice of orbitals often changes a share by 10 to 60% of itself, and typically moves a centre by 0.1 eV, or by 0.3 for an early metal's d and 0.7 for a metal's p."}, "notes": ["Our DFT code projects the states on free atoms' orbitals, made orthogonal by Löwdin's method, and our own script averages over energy, so counts and shares are approximate.", "The values leave out spin–orbit coupling.", "The remaining notes are on the crystal's structure and ground state.", "r²SCAN can choose the wrong magnetic order, or give one to a crystal that really has none."], "caution": "The crystal's structure or ground state is in some doubt; see the notes after the results.", "structure": {"cell": {"a": 5.023, "c": 5.152}, "sites": [["Na", "1a", 0, 0, 0], ["Fe", "1d", "1/3", "2/3", 0.5], ["I", "1f", "2/3", "1/3", 0.5], ["O", "6l", 0.3791, 0.0021, 0.7055]], "relaxed_in": "r²SCAN", "starting_structure": "a calculated one, made by putting other elements into a structure from the Materials Project or the Crystallography Open Database and relaxing it with the learned potential PET-OMat"}, "values": {"filled_shells": null, "shares_of_the_band_edges_percent": null}, "ground_state": {"method": "r²SCAN", "program": "our DFT code", "energy_above_hull_meV_per_atom": 29, "magnetic_order": "antiferromagnetic"}, "notes_on_the_results": {"notes": ["A run for this analysis departs from the ground state's: a moment differs by 1.41 μB and the gap between the same k-points is 0.78 eV in place of 0.27. So one of the two isn't converged, or they are in different states. For that reason its figures, which follow, don't count as the crystal's values. Filled states per atom, of the shells that this analysis covers, with their centre, and in brackets their mean energies around the 10% and the 90% mark: Fe 3d, 5.9 electrons at −3.48 eV (−6.20 to −0.58); I 5p, 1.4 electrons at −7.23 eV (−7.62 to −5.07); O 2p, 4.9 electrons at −3.61 eV (−6.87 to −1.76). Energies are from the valence-band top, and states are counted down to −12 eV. A shell may have gaps between its marks, and a little weight in a distant band can pull either one far out.", "A run for this analysis departs from the ground state's: a moment differs by 1.41 μB and the gap between the same k-points is 0.78 eV in place of 0.27. So one of the two isn't converged, or they are in different states. For that reason its figures, which follow, don't count as the crystal's values. States within 0.3 eV of the valence-band top: 69% Fe 3d, 28% O 2p and 1% I 5p. The highest filled state itself is 69% Fe 3d, 28% O 2p and 1% I 5p. States within 0.3 eV of the conduction-band bottom: 71% Fe 3d, 25% O 2p, 1% I 5p and 3% in other orbitals. The lowest empty state itself is 73% Fe 3d, 22% O 2p, 1% I 5p and 3% in other orbitals. The analysis covers only Fe 3d, I 5p and O 2p, so any other shell, such as the s of Na and Fe, counts among the other orbitals, however large its part.", "The remaining notes are on the crystal's structure and ground state.", "In its magnetic order, a distortion strains the crystal by up to 1.0% and shifts atoms by up to 0.07 Å, which is averaged out in the structure that is given.", "The ground state's band edges weren't searched for again with spin–orbit coupling, so its gap with that may be too wide.", "Without a U, the gap in r²SCAN of a compound with moments on an open d shell can be several times too narrow."]}, "run_times": {"this_property": ["Our DFT code, r²SCAN single point with density of states, 2 runs (36 atoms, 539-point k-mesh for the density of states, spin-polarised): 13 min (96 k-points) and 20 min (225 k-points) on 16 vCPUs (Intel Xeon)."]}}